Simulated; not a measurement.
{"formula": "La2Ni4AlGe3", "space_group": "P-4m2", "property": "orbital make-up of the electronic states", "method": {"name": "r²SCAN, with Löwdin's projections of the states", "program": "our DFT code", "known_error": "In our tests on 61 crystals, our DFT code and VASP agreed within 0.05 eV on a centre and 1 point on a share nine times in ten, but another choice of orbitals often changes a share by 10 to 60% of itself, and typically moves a centre by 0.1 eV, or by 0.3 for an early metal's d and 0.7 for a metal's p."}, "notes": ["Our DFT code projects the states on free atoms' orbitals, made orthogonal by Löwdin's method, and our own script averages over energy, so counts and shares are approximate.", "A shell's centre is the mean energy of the middle 80% of its filled states, over all its element's atoms, and its marks are the means around their 10% and 90% points. Its count includes its share of the bonds, so a formally empty shell has one too.", "Energies are from the Fermi level, and states are counted down to −12 eV, or −17 for La 5d, Al 3p, Ge 4s and Ge 4p. A shell may have gaps between its marks, so its centre is a mean and needn't be a level. Weight in a distant band can pull a mark far out, and the centre too.", "Densities of states are of both spins, and are converged to about 5%, except beside narrow peaks and in dips. Those at the Fermi level are averaged over about 0.1 eV, so beside a steep edge they take in its tail.", "The rest of the states lies in shells that aren't named, such as most elements' outer s, or in no orbital, as between the atoms. Most metals' empty p shells aren't projected on, so their neighbours' counts and shares take in part of that weight.", "The d shell of La is wide enough to take in part of the neighbours' states, so its weight in the filled states and at the Fermi level can be too high.", "The f shell of La is empty in the free atom, so its count is mixed in from other states, and its weight in the filled states and at the Fermi level depends much on the projection."], "structure": {"cell": {"a": 4.161, "c": 9.884}, "sites": [["La", "2g", 0, 0.5, 0.2468], ["Ni", "1a", 0, 0, 0], ["Ni", "1b", 0.5, 0.5, 0], ["Ni", "2g", 0, 0.5, 0.6299], ["Al", "1c", 0.5, 0.5, 0.5], ["Ge", "1d", 0, 0, 0.5], ["Ge", "2g", 0, 0.5, 0.8767]], "relaxed_in": "r²SCAN", "starting_structure": "a calculated one from the Alexandria database"}, "values": {"filled_shells": {"La 5d": {"electrons_per_atom": 2.3, "centre_eV": -2.67, "lower_mark_eV": -7.8, "upper_mark_eV": -0.3}, "La 4f": {"electrons_per_atom": 0.2, "centre_eV": -1.83, "lower_mark_eV": -4.8, "upper_mark_eV": -0.3}, "Ni 3d": {"electrons_per_atom": 8.9, "centre_eV": -1.94, "lower_mark_eV": -3.2, "upper_mark_eV": -0.9}, "Al 3p": {"electrons_per_atom": 2.2, "centre_eV": -3.36, "lower_mark_eV": -10.4, "upper_mark_eV": -0.4}, "Ge 4s": {"electrons_per_atom": 1.4, "centre_eV": -8.92, "lower_mark_eV": -10.0, "upper_mark_eV": -4.9}, "Ge 4p": {"electrons_per_atom": 3.1, "centre_eV": -3.12, "lower_mark_eV": -6.0, "upper_mark_eV": -0.7}}, "states_at_the_fermi_level_per_eV_per_atom": 0.68, "mean_states_per_eV_per_atom_in_ranges_from_the_fermi_level": {"−1.5 to 0 eV": 0.88, "−0.3 to 0 eV": 0.69, "0 to 0.3 eV": 0.63, "0 to 1.5 eV": 0.42}, "shares_at_the_fermi_level_percent": {"Ni 3d": 40, "La 5d": 23, "Ge 4p": 20, "Al 3p": 8, "La 4f": 2, "Ge 4s": 1, "the rest": 6}, "states_at_the_fermi_level_per_eV_per_atom_of_its_element": {"La 5d": 0.77, "La 4f": 0.077, "Ni 3d": 0.68, "Al 3p": 0.54, "Ge 4s": 0.024, "Ge 4p": 0.46}}, "ground_state": {"method": "r²SCAN", "program": "our DFT code", "energy_above_hull_meV_per_atom": 28, "magnetic_order": "none"}, "notes_on_the_results": {"notes": ["Within 1.5 eV of the Fermi level the density of states, per eV and atom and averaged over about 0.1 eV, is highest (2.04) at the lower end of that range. Within 1.5 eV of the Fermi level it is lowest (0.26) at the upper end of that range."]}, "run_times": {"this_property": ["Our DFT code, r²SCAN single point with density of states (10 atoms, 324 k-points, 1,792-point k-mesh for the density of states): 39 s on 16 vCPUs (AMD EPYC)."]}}